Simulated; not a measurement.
{"formula": "GaAlO3", "space_group": "R32", "property": "point defect", "of": {"defect": "Cl on O's site", "site": ["O", "9d", 0.3165, 0, 0]}, "method": {"name": "HSE06 supercell at one k-point, with the atoms relaxed from where r²SCAN left them after a search in PBEsol, and corrected for its size, with r²SCAN's changes of energy in a larger supercell of 190 atoms", "program": "VASP 6.6.1, with our DFT code for the band gap and the permittivities, and pydefect 0.10.1 for the correction", "known_error": "Twenty donors' levels were 0.13 eV from measured ones on average, but the eight deeper than 0.1 eV were 0.3 off and the worst 1.2; those tests had no larger supercell and no relaxation in the hybrid."}, "notes": ["Only the nearest neighbours are listed, so longer bonds may be left out. An element's sites are numbered in the order in which the structure lists them.", "The remaining notes are on the crystal's structure and ground state.", "The gap in r²SCAN is typically 20 to 30% too narrow, by our tests."], "caution": "Some of these results are doubtful; see the notes after them.", "values": {"host_band_gap_eV": 6.03, "stable_charges": [1, 0], "further_charges_may_be_stable": true, "transition_levels": [{"charges": "+1/0", "above_valence_band_eV": null, "below_conduction_band_eV": null}]}, "structure": {"cell": {"a": 4.876, "c": 13.212}, "sites": [["Ga", "6c", 0, 0, 0.1043], ["Al", "6c", 0, 0, 0.3971], ["O", "9d", 0.3165, 0, 0], ["O", "9e", 0.7055, 0, 0.5]], "relaxed_in": "r²SCAN", "starting_structure": "an ordered model of a disordered alloy, made by putting other elements into a structure from the Materials Project or the Crystallography Open Database and relaxing it with the learned potential PET-OMat"}, "ground_state": {"method": "r²SCAN", "program": "our DFT code", "energy_above_hull_meV_per_atom": 20, "magnetic_order": "none"}, "notes_on_the_results": {"notes": ["Charges from +1 to −1 were calculated, in a supercell of 80 atoms whose images lie 9.8 Å apart. There, at one mean-value k-point, away from Γ, VASP relaxed 18 defect structures with PBEsol, and then, with r²SCAN, the best at each charge that the defect held. A relaxation stops, often at its first step in the second functional, once it is predicted to gain under 4 meV more in the first or 8 meV in the second, and that gain is counted. One that runs out of steps may have up to 50 meV left. The size correction (after Kumagai and Oba) uses a static permittivity of 10.7 to 14.9 by axis. Each of two sites of O had its own search through the charges. The numbers here are for the site O1, on which the defect costs least in r²SCAN, to within 0.05 eV, at a charge of 0.", "VASP then relaxed the perfect cell and three of the defect's structures in HSE06, on the same lattice. The perfect cell's atoms hardly moved. The valence-band top is the perfect cell's highest level, moved by r²SCAN's step from its k-point to the true top. The gap of 6.03 eV is HSE06's by our DFT code on r²SCAN's structure, plus the 0.01 eV by which relaxing widened it at the cell's k-point.", "With r²SCAN, VASP also relaxed the states that are stable or nearly so in a larger supercell, of 190 atoms whose images lie 13.0 Å apart, and corrected them likewise. That changed their energies by −0.04 eV at +1 and −0.15 eV at 0. HSE06 wasn't run in that cell, and its energies at those charges are given the same changes. A still larger cell might move a level by up to as much again, either way.", "As the Fermi level rises through the gap, the defect's charge goes from +1 to 0. (+1/0) isn't settled: at a charge of 0, the study in r²SCAN, with self-interaction taken out, traps its electron, and the hybrid binds it less than that study does, and by under 0.6 eV if at all, starting from a structure from that study. It isn't known whether the defect can turn negative.", "Counting from the valence-band top, the study from r²SCAN's energies, in HSE06's gap of 6.02 eV on r²SCAN's structure, has (+1/0) at 5.69 eV. That study's energy at a charge of 0 isn't plain r²SCAN's, whose self-interaction tends to spread a carrier. The trapped electron's energy is taken from its orbital, as calculated in the same structure without that carrier. Not all of that study's levels are settled.", "At a charge of +1, it has 2 Al at 2.16 Å and 2 Ga at 2.35 Å, where O had 2 Al at 1.87 Å and 2 Ga at 2.07 Å.", "At a charge of −1 it can rearrange, but the best such structure that was found misses being stable by 0.63 eV where it comes nearest: it has 2 Al at 2.17 Å and 2 Ga at 2.29 to 2.62 Å, where O had 2 Al at 1.87 Å and 2 Ga at 2.07 Å, and one Ga atom has moved 0.8 Å away from the defect's site.", "The defect's own relaxation in HSE06 gained 0.01 eV at +1 and 0.03 eV at −1. With self-interaction taken out, the study in r²SCAN traps an electron 0.33 eV from the conduction-band bottom, at a charge of 0. Methods can differ by half an eV or more on such a carrier, even on one structure.", "At a charge of −1 the extra electrons spread widely from each of the search's usual starting structures that settled in PBEsol, whose conduction band lies too low. So four distorted starting structures were relaxed again at a k-point where that band lies 0.75 eV higher. The lowest structure that kept those electrons localised was relaxed in r²SCAN at the usual k-point, and kept them there too.", "The levels on the other site are only for information, and are from r²SCAN's energies in the first supercell, counted from HSE06's valence-band top. On O2 it costs 0.27 eV more in mid-gap, and has (+1/0) at 5.87 eV.", "These further numbers aren't settled. A state at a charge of 0 isn't counted, since a carrier is bound less than in r²SCAN with its self-interaction taken out. If it is counted, then by HSE06's own states, at +1, 0 and −1, (+1/0) lies 0.36 eV inside the conduction band.", "No starting structure put a second electron into the first one's distortion, so a state with two may lie lower than any here, which would deepen its level or add one.", "HSE06 often makes so wide a gap too narrow, by a few tenths of an eV or, in the widest, by over 2 eV, so levels may lie further from one edge or both than is given, and one just inside the true gap may be missed."]}, "run_times": {"this_property": ["Our DFT code, r²SCAN single point (10 atoms, 100 k-points): 5 s on 4 vCPUs (AMD EPYC).", "Our DFT code, HSE06 single point with band energies (10 atoms, 4×4×4 k-mesh, bands at 3 k-points): 18 s on 16 vCPUs (AMD EPYC).", "Our DFT code, r²SCAN single point with band energies (10 atoms, 6×6×6 k-mesh, bands at 4 k-points): 8 s on 4 vCPUs (AMD EPYC).", "Our DFT code, r²SCAN DFPT Γ-point phonons, permittivity and Born charges with their ground state (10 atoms, 100 k-points, further k-points of its own for the field's response): 11 s on 16 vCPUs (AMD EPYC).", "pydefect, finite-size charge corrections, 28 runs: 2 to 3 s each on 4 vCPUs (AMD EPYC), summing to 73 s.", "Its runs, timed or not, include those on the perfect crystal, and the semilocal search for the defect's structures."]}}